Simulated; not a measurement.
{"formula": "Mo3Pd2N", "space_group": "P4_132", "property": "dilute substitutional solute", "of": {"solute": "V"}, "method": {"name": "r²SCAN supercell, relaxed in a fixed cell and corrected for its strain", "program": "dft", "known_error": "In pure non-magnetic metals, plain r²SCAN missed 22 measured heats of solution by 0.13 eV on average and up to 0.5, 32 changes of volume by 0.6 Å³ and up to 3.8, with transition metals' the worst, and 18 bindings with a vacancy by 0.07 eV and up to 0.2, and all three heats at saturation were 0.3 to 0.7 eV too high; no compound was checked."}, "notes": ["One atom of V took the place of one of Mo or Pd or N in a supercell of 48 atoms that repeats every 9.6 Å, and the atoms were relaxed in the fixed cell. Each of three unlike sites was calculated."], "caution": "Some of these results are doubtful; see the notes after them.", "values": {"replaces": "Mo", "heat_of_solution_from_its_element_eV": -0.65, "chemical_potential_of_the_replaced_atom_for_that_heat_from_its_element_eV": -0.08, "heat_of_solution_at_saturation_eV": 0.95, "change_of_volume_Å3_per_solute_atom": -2.0}, "structure": {"cell": {"a": 6.823}, "sites": [["Mo", "12d", 0.125, 0.2019, 0.4519], ["Pd", "8c", 0.0601, 0.0601, 0.0601], ["N", "4a", 0.375, 0.375, 0.375]], "relaxed_in": "r²SCAN", "starting_structure": "a measured one from the Crystallography Open Database"}, "ground_state": {"method": "r²SCAN", "program": "dft", "energy_above_hull_meV_per_atom": 0, "magnetic_order": "none"}, "notes_on_the_results": {"notes": ["Its heat of solution on Mo is −0.65 eV, counted from bcc V (space group Im-3m), so dissolving it gives off heat. That is for the growth of the host that favours the solute most, with a chemical potential, counted from the element at 0 K, of −0.08 eV for Mo, in equilibrium with N₂ gas at 1000 K and 1 bar and solid MoPd₂ from the Materials Project. The heat would be −0.04 eV on Pd and 3.76 eV on N, in the growth that favours each. So those differences needn't be site preferences. The V prefers the site of Mo to that of Pd by 0.70 eV where the host is grown poorest in Mo, the site of Mo to that of Pd by 0.53 eV where it is poorest in Pd, and the site of Mo to that of Pd by 0.58 eV where it is poorest in N. At saturation the heat on Mo is 0.95 eV, with chemical potentials, counted from the elements at 0 K, of −1.52 eV for V and 0.00 eV for Mo, in equilibrium with elemental Mo, solid MoPd₂ from the Materials Project and solid VN from the Materials Project. The higher the heat at saturation, the less dissolves.", "With the V on Mo, relaxing moves the nearest atoms: 2 N by 0.06 Å inwards. The V stays on the site, and as nearest neighbours has 2 N at 2.08 Å. By the cell's stress and the host's bulk modulus, each atom of V would shrink the crystal by 2.0 Å³, or 15% of a mean atom's volume. The V has next to no moment.", "On Pd the V would change the volume by +0.5 Å³, has a moment of 1.00 μB, and has 3 Pd at 2.47 Å and 9 Mo at 2.78 to 2.96 Å. On N it would change the volume by +13.8 Å³, ends 0.50 Å off the site, has next to no moment, and has 6 Mo at 2.27 to 2.56 Å and 2 Pd at 2.72 Å.", "No site between the atoms was calculated. Each cell was relaxed again after the V had been pushed 0.3 Å off its place, so that no symmetry could hold it. That lowered the cell's energy by 0.08 eV for the lone V on N, and the results above are for that form. A lower form may still have been missed. Zero-point motion and the entropy of vibrations are left out."]}, "run_times": {"this_property": ["Choice of a supercell: 2 s on 16 vCPUs (AMD EPYC).", "r²SCAN single point, 11 runs: from 16 s (24 atoms, 432 k-points) to 3.9 min (48 atoms, 6×6×6 k-mesh) on 16 vCPUs (AMD EPYC), summing to 14 min.", "r²SCAN relaxation in a fixed cell, 17 runs (48 atoms, 3×3×3 k-mesh): from 25 s (4 steps) to 3.3 min (spin-polarised, 7 steps) on 16 vCPUs (AMD EPYC), summing to 23 min.", "Together these used 9.8 vCPU-hours.", "Its runs, timed or not, include those on the perfect crystal, but not any shared ones behind its elements' energies and its competing phases."]}}